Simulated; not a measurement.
{"subject": "InN with O on 2.78% of the N sites (8.9×10²⁰ cm⁻³)", "series": ["Dopants on 2.78% of the N sites of InN (8.9×10²⁰ cm⁻³)", "O on N in InN"], "host": {"name": "InN", "space_group": "P6_3mc", "conventional_vectors_ang": {"a": [1.774, 3.072, 0.0], "b": [1.774, -3.072, 0.0], "c": [0.0, 0.0, -5.722]}, "about": "Its lattice was relaxed beforehand in our DFT code, with r²SCAN.", "conduction_edge_at": "Γ", "valence_edge_at": "Γ"}, "cell": {"about": "One neutral dopant in a periodic cell with the undoped lattice, so the dopants form an ordered array, all of them substitutional, with no pairs, clusters or compensating defects. It doesn't show whether so much can be dissolved, or how much of it would be active in a real sample. In particular, one neutral dopant can't form a negative DX centre by taking another's electron.", "formula": "In36N35O", "nearest_dopants_apart_ang": 10.6, "vectors_ang": [[5.321, -9.217, 0.0], [-5.321, -9.217, 0.0], [0.0, 0.0, -11.444]]}, "structure": {"method": "r²SCAN in VASP 6.6.1 (our patched build), on a k-mesh of 3×3×3, through Γ, with our own optimiser. PBEsol first relaxed 6 starts with no symmetry in a cell of 72 atoms: the dopant on its site, with its neighbours moved out or in, with a bond broken in either of two ways, and shaken. r²SCAN then relaxed the lowest few there, each with the symmetry that it nearly had, and the best once more with no symmetry and a bond stretched. A form with less symmetry is taken only if it's lower by about 0.03 eV. In r²SCAN, a dopant whose valence differs from the replaced atom's began with a moment, and unless one is given lost it, or was lower without it. A hybrid's own relaxation, which wasn't run, might trap a carrier that this leaves free.", "site": "N site, beside 4 In", "point_group": "3m", "keeps_the_site's_symmetry": true, "dopant's_move_ang": 0.01, "bonds_ang": ["In 2.229", "In 2.229", "In 2.229", "In 2.239"], "the_replaced_atom's_bonds_ang": ["In 2.161", "In 2.161", "In 2.161", "In 2.171"], "atoms_near_the_dopant_ang": ["O 0.000 0.000 0.000", "In 0.000 2.112 0.714", "In -1.829 -1.056 0.714", "In 1.829 -1.056 0.714", "In 0.000 0.000 -2.239", "N 0.000 2.049 -2.835", "N -1.774 -1.024 -2.835", "N 1.774 -1.024 -2.835", "N 0.000 2.037 2.858", "N -1.764 -1.019 2.858", "N 1.764 -1.019 2.858", "N -1.763 -3.069 -0.002", "N 1.777 3.061 -0.002", "N 1.763 -3.069 -0.002", "N 3.539 0.008 -0.002", "N -1.777 3.061 -0.002", "N -3.539 0.008 -0.002", "In 0.000 0.000 3.578", "In 0.000 -4.105 0.705", "In 3.555 2.052 0.705", "In -3.555 2.052 0.705", "In -1.772 -3.083 -2.174", "In 1.784 3.077 -2.174", "In 1.772 -3.083 -2.174", "In 3.556 0.006 -2.174", "In -1.784 3.077 -2.174", "In -3.556 0.006 -2.174"]}, "lattice_strain": {"method": "r²SCAN in VASP 6.6.1 (our patched build): the doped cell's stress, less the undoped cell's and corrected for the plane waves' cutoff and the forces left on its atoms, over the host's stiffness. This is the strain that would free the cell, to first order, averaged over the dopant's orientations. It includes the free carriers' own effect. The bands below are at the undoped lattice, and the gap's further change is the undoped host's under this strain, in r²SCAN.", "known_error": "Against measured lattices, for 17 dopants in Si, Ge, diamond, GaAs, GaSb and two oxides, the median error in the strain over the dopants' density was 0.25 Å³, or 9%, with every sign right, which passed our check. In those oxides, Nb's in SrTiO₃ was 1% too large, and Sn's in In₂O₃ 37% too small. It has no layered host.", "mean_linear_strain_percent": 0.099, "by_axis_percent": {"across c": 0.077, "along c": 0.144}, "linear_strain_over_the_dopants'_density_ang3": 1.11}, "bands": {"method": "Each method is a self-consistent run in VASP 6.6.1 (our patched build) on the structure above, with a Gaussian smearing of 0.08 eV and no spin–orbit coupling. Our own script unfolds its orbitals by projecting them on the host's Bloch states. A doped cell's band edge is where most of the weight of the host's edge state has gone, so the dopant's own states may lie in the gap beyond it. Where the dopant splits degenerate states, an edge or valley is the mean of those that fold onto one k-point of the cell. Changes are from the same cell with no dopant, and an edge's own shift is against the mean potential at the cores of the host's atoms beyond the dopant's neighbours. A share on an atom is that of the weight within all the atoms' spheres. Carriers count as free where over half of their orbital (or 35%, if that gives a whole number of them) lies on the host's few states nearest the edge, or nearly all on its nearest dozen, and the edge itself holds some. Two filled orbitals that share one such state evenly count as one. The plane waves reach 430 eV, with the PAW files In_d_GW, N_GW and O_GW. The undoped host's Fermi surface for that many carriers comes from fine k-meshes of its primitive cell, in the same method, at 0 K, and gives the rigid bands' values. The unfolded band's shift and slope at one pair of k-points then give the values with the dopant, and those with the same carriers in a uniform background in its place. Those points lie away from the array's Bragg planes, on HSE06's surface for the nearest of 0.5, 1, 2 or 3 carriers in the cell. An ordered array also slows an orbital just by mixing in the host's states that it folds nearby, as a random alloy wouldn't. So the slope is divided by that which the same mixture of up to 14 of the nearest would have in the rigid bands. The Fermi level and the edges keep the array's repulsion between those states, except among nearly level ones, whose mean is taken. The optical mass is ne²/ε₀ωp², with ωp unscreened, so a measured plasma edge lies lower by about √ε∞. It has no enhancement by phonons. None of these functionals has the carriers' dynamical screening, which narrows a real doped crystal's gap, and only the hybrid has part of their exchange. The absorption edge is the lowest vertical transition that the carriers don't block, whether or not it's allowed, with no excitons or band tails. The band that holds no carriers is taken to shift as its edge does. The array folds host states near the conduction edge onto each other, and the dopant's self-consistent potential mixes them. The scattering potential is the root-mean-square matrix element between those that first become nearly level, about 1.44 eV from the edge and 0.55 Å⁻¹ apart, times the cell's volume. Where a second band is nearly level at the same wavevector, the mean includes the element with it too, which may be zero by symmetry. In the Born approximation the rate of scattering between them goes as its square. It isn't a mobility, and says nothing of scattering between other states. It's left out where the dopant mixes them strongly with further levels.", "known_error": "The masses missed our check against measured plasma energies: for 10 pairs of host and dopant, HSE06's median error was 32%, and the meta-GGAs' 19 to 34%. In HSE06, Mo in In₂O₃ got no mass, and counts as a miss. P in Ge was within 1%, Sn in In₂O₃ about 10% too light, C in GaAs 45% too heavy, and Nb in SrTiO₃ 65% too light. Two labs' masses for Al in ZnO themselves differ by a factor of 1.8. The rise of the absorption edge, or of the Fermi level over the valence edge, missed our check: for 10 donors in oxides and GaN, HSE06's was always above the measured one, by a median of 0.24 eV, or 82%, and the meta-GGAs' by 0.23 to 0.29 eV. It had the right order in 39 of the 41 pairs of one lab's samples that differ by over 0.05 eV. The gap's narrowing by carriers missed our check: for Si in β-Ga₂O₃ and Zn in GaAs, HSE06 gave only about 12% of that inferred from measurements, and the meta-GGAs about 5%. In our tests on F in ZnO and Al in Si, a cutoff of 620 eV with finer grids moved the meta-GGAs' change of gap, Fermi level and mass by at most 1%. For Al in 54 atoms of Si, a finer k-mesh moved HSE06's by 3%, 1% and under 1%. The array's shape matters. For 147 dopants in two shapes of cell, scaled to one concentration, r²SCAN's change of gap differed by a median of 0.012 eV (28% of it), and for one in ten by over 0.04 eV, or more than its own size. Between two shapes of cell, for 120 donors and acceptors in r²SCAN, the dopant's effect on the Fermi level differed by a median of 0.006 eV (2% of its depth), and for one in ten by over 0.04 eV (9%). Its effect on the mass differed by under 4% of the mass for nine in ten.", "HSE06, a screened hybrid": {"k_mesh": "2×2×2, shifted off Γ", "spin": "It was run without spin.", "outcome": "Each dopant gives 1 free electron to the host's conduction band, or 8.9×10²⁰ cm⁻³.", "undoped_gap_eV": 0.66, "gap_change_eV": -0.129, "conduction_edge": {"shift_eV": -0.175, "weight_kept_percent": 99, "on_the_dopant_percent": 1.1}, "valence_edge": {"shift_eV": -0.046, "weight_kept_percent": 95, "on_the_dopant_percent": 0.4}, "free_electrons": {"with_the_dopant": {"fermi_level_above_the_conduction_edge_eV": 1.582, "fermi_level_above_the_valence_edge_eV": 2.113, "absorption_edge's_rise_eV": 1.62, "optical_mass_in_electron_masses": 0.382, "unscreened_plasma_energy_eV": 1.79}, "undoped_in_a_uniform_background": {"gap_change_eV": -0.088, "fermi_level_above_the_conduction_edge_eV": 1.596, "absorption_edge's_rise_eV": 1.675, "optical_mass_in_electron_masses": 0.38, "unscreened_plasma_energy_eV": 1.8}, "undoped_with_rigid_bands": {"fermi_level_above_the_conduction_edge_eV": 1.563, "absorption_edge's_rise_eV": 1.73, "optical_mass_in_electron_masses": 0.383, "optical_mass_by_axis": {"across c": 0.395, "along c": 0.36}, "unscreened_plasma_energy_eV": 1.79, "states_at_the_fermi_level_per_eV_cm3": 1.5e+21}}, "band_at_the_fermi_surface": {"slope_over_the_undoped_band's": 1.0, "with_only_the_seven_nearest_put_down_to_the_array": 1.0, "with_the_array's_own_slowing": 0.99, "weight_kept_percent": 97, "on_the_dopant_percent": 1.7, "mostly_in_its_shell": "s", "on_the_replaced_atom_when_undoped_percent": 1.7}, "scattering_potential_for_electrons_eV_ang3": 41.0}, "r²SCAN, a meta-GGA": {"k_mesh": "4×4×4, shifted off Γ", "spin": "It was run without spin.", "outcome": "Each dopant gives 1 free electron to the host's conduction band, or 8.9×10²⁰ cm⁻³.", "undoped_gap_eV": 0.069, "conduction_edge": {"note": "It isn't well defined, since this method nearly closes the host's gap, so that it mixes with a valence state of the same symmetry."}, "valence_edge": {"shift_eV": -0.041, "weight_kept_percent": 95, "on_the_dopant_percent": 0.4}, "free_electrons": {"with_the_dopant": {"fermi_level_above_the_valence_edge_eV": 1.581, "absorption_edge's_rise_eV": 1.669, "optical_mass_in_electron_masses": 0.43, "unscreened_plasma_energy_eV": 1.69}, "undoped_in_a_uniform_background": {"fermi_level_above_the_conduction_edge_eV": 1.585, "absorption_edge's_rise_eV": 1.725, "optical_mass_in_electron_masses": 0.427, "unscreened_plasma_energy_eV": 1.7}, "undoped_with_rigid_bands": {"fermi_level_above_the_conduction_edge_eV": 1.582, "absorption_edge's_rise_eV": 1.738, "optical_mass_in_electron_masses": 0.426, "optical_mass_by_axis": {"across c": 0.439, "along c": 0.401}, "unscreened_plasma_energy_eV": 1.7, "states_at_the_fermi_level_per_eV_cm3": 1.7e+21}, "rigid_bands'_change_with_spin_orbit_coupling": {"fermi_level's_depth_eV": -0.002, "optical_mass_percent": 0}}, "band_at_the_fermi_surface": {"slope_over_the_undoped_band's": 0.99, "with_only_the_seven_nearest_put_down_to_the_array": 0.99, "with_the_array's_own_slowing": 0.98, "weight_kept_percent": 97, "on_the_dopant_percent": 1.6, "mostly_in_its_shell": "p", "on_the_replaced_atom_when_undoped_percent": 1.7}}, "TASK, a meta-GGA made for band gaps": {"k_mesh": "4×4×4, shifted off Γ", "spin": "It was run without spin.", "outcome": "Each dopant gives 1 free electron to the host's conduction band, or 8.9×10²⁰ cm⁻³.", "undoped_gap_eV": 0.585, "gap_change_eV": -0.083, "conduction_edge": {"shift_eV": -0.127, "weight_kept_percent": 99, "on_the_dopant_percent": 1.1}, "valence_edge": {"shift_eV": -0.043, "weight_kept_percent": 95, "on_the_dopant_percent": 0.4}, "free_electrons": {"with_the_dopant": {"fermi_level_above_the_conduction_edge_eV": 1.529, "fermi_level_above_the_valence_edge_eV": 2.031, "absorption_edge's_rise_eV": 1.606, "optical_mass_in_electron_masses": 0.393, "unscreened_plasma_energy_eV": 1.77}, "undoped_in_a_uniform_background": {"gap_change_eV": -0.047, "fermi_level_above_the_conduction_edge_eV": 1.546, "absorption_edge's_rise_eV": 1.66, "optical_mass_in_electron_masses": 0.39, "unscreened_plasma_energy_eV": 1.77}, "undoped_with_rigid_bands": {"fermi_level_above_the_conduction_edge_eV": 1.53, "absorption_edge's_rise_eV": 1.69, "optical_mass_in_electron_masses": 0.39, "optical_mass_by_axis": {"across c": 0.403, "along c": 0.366}, "unscreened_plasma_energy_eV": 1.77, "states_at_the_fermi_level_per_eV_cm3": 1.5e+21}}, "band_at_the_fermi_surface": {"slope_over_the_undoped_band's": 0.99, "with_only_the_seven_nearest_put_down_to_the_array": 0.99, "with_the_array's_own_slowing": 0.98, "weight_kept_percent": 98, "on_the_dopant_percent": 1.6, "mostly_in_its_shell": "s", "on_the_replaced_atom_when_undoped_percent": 1.7}, "scattering_potential_for_electrons_eV_ang3": 37.0}, "LAK, a meta-GGA made for gaps and bonding": {"k_mesh": "4×4×4, shifted off Γ", "spin": "It was run without spin.", "outcome": "Each dopant gives 1 free electron to the host's conduction band, or 8.9×10²⁰ cm⁻³.", "undoped_gap_eV": 0.349, "gap_change_eV": -0.071, "conduction_edge": {"shift_eV": -0.111, "weight_kept_percent": 99, "on_the_dopant_percent": 1.0}, "valence_edge": {"shift_eV": -0.04, "weight_kept_percent": 95, "on_the_dopant_percent": 0.4}, "free_electrons": {"with_the_dopant": {"fermi_level_above_the_conduction_edge_eV": 1.51, "fermi_level_above_the_valence_edge_eV": 1.788, "absorption_edge's_rise_eV": 1.591, "optical_mass_in_electron_masses": 0.417, "unscreened_plasma_energy_eV": 1.72}, "undoped_in_a_uniform_background": {"gap_change_eV": -0.018, "fermi_level_above_the_conduction_edge_eV": 1.523, "absorption_edge's_rise_eV": 1.658, "optical_mass_in_electron_masses": 0.413, "unscreened_plasma_energy_eV": 1.72}, "undoped_with_rigid_bands": {"fermi_level_above_the_conduction_edge_eV": 1.516, "absorption_edge's_rise_eV": 1.668, "optical_mass_in_electron_masses": 0.413, "optical_mass_by_axis": {"across c": 0.425, "along c": 0.391}, "unscreened_plasma_energy_eV": 1.72, "states_at_the_fermi_level_per_eV_cm3": 1.6e+21}}, "band_at_the_fermi_surface": {"slope_over_the_undoped_band's": 0.99, "with_only_the_seven_nearest_put_down_to_the_array": 0.99, "with_the_array's_own_slowing": 0.98, "weight_kept_percent": 97, "on_the_dopant_percent": 1.6, "mostly_in_its_shell": "s", "on_the_replaced_atom_when_undoped_percent": 1.6}, "scattering_potential_for_electrons_eV_ang3": 41.0}, "agreement": "The methods agree on the number of free carriers. At the undoped lattice the gap narrows in HSE06, TASK and LAK. Against the rigid bands', the optical mass changes by no more than 8% in HSE06, r²SCAN, TASK and LAK."}, "run_times": ["PBEsol relaxation of a doped cell in VASP, 6 runs (72 atoms): 296 to 579 s each on 8 vCPUs (AMD EPYC, Intel Xeon).", "r²SCAN relaxation of a doped cell in VASP, 2 runs (72 atoms): 1,708 to 5,971 s each on 32 vCPUs (AMD EPYC).", "r²SCAN bands of the doped cell in VASP (72 atoms): 995 s on 32 vCPUs (AMD EPYC).", "r²SCAN stress of the doped cell in VASP (72 atoms): 1,748 s on 32 vCPUs (Intel Xeon).", "r²SCAN stress of the undoped cell in VASP (72 atoms): 1,337 s on 32 vCPUs (Intel Xeon).", "r²SCAN bands of the undoped cell in VASP (72 atoms): 883 s on 32 vCPUs (AMD EPYC).", "r²SCAN bands of the undoped cell with carriers in a uniform background in VASP (72 atoms): 2,046 s on 32 vCPUs (Intel Xeon).", "TASK bands of the doped cell in VASP (72 atoms): 1,734 s on 32 vCPUs (Intel Xeon).", "TASK bands of the undoped cell in VASP (72 atoms): 751 s on 32 vCPUs (AMD EPYC).", "TASK bands of the undoped cell with carriers in a uniform background in VASP (72 atoms): 1,381 s on 32 vCPUs (AMD EPYC).", "LAK bands of the doped cell in VASP (72 atoms): 902 s on 32 vCPUs (AMD EPYC).", "LAK bands of the undoped cell in VASP (72 atoms): 1,114 s on 32 vCPUs (AMD EPYC).", "LAK bands of the undoped cell with carriers in a uniform background in VASP (72 atoms): 756 s on 32 vCPUs (Intel Xeon).", "HSE06 bands of the doped cell in VASP (72 atoms): 9,181 s on 32 vCPUs (AMD EPYC).", "HSE06 bands of the undoped cell in VASP (72 atoms): 12,680 s on 32 vCPUs (Intel Xeon).", "HSE06 bands of the undoped cell with carriers in a uniform background in VASP (72 atoms): 7,656 s on 32 vCPUs (Intel Xeon)."]}